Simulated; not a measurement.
{"formula": "Sc2ZrCo4Ge4", "space_group": "Immm", "property": "magnetic ground state among collinear orders", "method": {"name": "r²SCAN", "program": "dft", "known_error": "On metals of V to Ni other than oxides and halides in our tests, it told rightly whether a magnet has a net moment or is an antiferromagnet in 82 of 96, made strong magnets' net moments 14% too large on average, and gave moments to 13 of 22 that have no magnetic order. Its competing phases and elements may have used any of our builds. Put on one zero, their energies agreed within 0.13 meV per atom in nine of ten, but about one magnetic run in fifty ended in another state."}, "notes": ["The moments are spins alone, and a site's is that within a sphere whose radius is about 0.4 of its atom's shortest bond.", "r²SCAN puts the magnetic metals Cr, Fe and Co too low in energy beside many of their compounds, so one that has been made can seem unstable, most of all where that element is among its competing phases.", "Plain r²SCAN's moments in the antiferromagnetic metals that we tested were about right where the measured ones are large, but 1 to 2 μB too high where those are about 2 μB or less. Plain r²SCAN also gives moments, small or large, to many metals that have no magnetic order."], "caution": "Some of these results are doubtful; see the notes after them.", "values": {"magnetic_order": "antiferromagnetic", "kind_of_order_is_decided_in_this_method": true, "net_moment_μB_per_formula_unit": 0.0, "site_moments_μB": {"Sc": [0.04, -0.04], "Co": [1.32, -1.32]}, "list_of_orders": [{"order": "the ground state's order (spins opposed in none of the Co–Co pairs at 2.38 Å, half at 2.90 Å, all at 4.12 Å and none at 4.53 Å)", "energy_meV_per_magnetic_atom": -16.1}, {"order": "spins opposed in none of the Co–Co pairs at 2.38 Å, half at 2.90 Å, all at 4.12 Å and all at 4.53 Å", "energy_meV_per_magnetic_atom": -9.4}, {"order": "spins opposed in none of the Co–Co pairs at 2.38 Å, half at 2.90 Å, none at 4.12 Å and none at 4.53 Å", "energy_meV_per_magnetic_atom": -7.6}, {"order": "spins opposed in none of the Co–Co pairs at 2.38 Å, half at 2.90 Å, none at 4.12 Å and all at 4.53 Å", "energy_meV_per_magnetic_atom": -6.5}, {"order": "parallel spins", "energy_meV_per_magnetic_atom": 0}, {"order": "spins opposed in all of the Co–Co pairs at 2.38 Å, none at 2.90 Å, all at 4.12 Å and all at 4.53 Å (1.0 μB on Co)", "energy_meV_per_magnetic_atom": 70}]}, "structure": {"cell": {"a": 3.925, "b": 6.541, "c": 12.913}, "sites": [["Sc", "4i", 0, 0, 0.3727], ["Zr", "2b", 0, 0.5, 0.5], ["Co", "8l", 0, 0.1884, 0.1761], ["Ge", "4g", 0, 0.302, 0], ["Ge", "4j", 0.5, 0, 0.2214]], "relaxed_in": "r²SCAN", "starting_structure": "a calculated one from the Open Quantum Materials Database"}, "ground_state": {"method": "r²SCAN", "program": "dft", "energy_above_hull_meV_per_atom": 20}, "notes_on_the_results": {"notes": ["By their coarse meshes of k-points, the list's energies can be several meV off.", "Spins are parallel out to 2.46 Å, and opposed in half of the Co–Co pairs at 2.85 Å and in all at 3.92 Å. The spins form (110) layers 1.3 to 2.1 Å apart, two up and two down.", "This is the lowest state found from 18 collinear starts. The list's distances and energies, per Co, are from rougher runs with fewer k-points, on the structure relaxed from parallel spins. With the two compared states relaxed and with the full k-points, this state lies 22 meV per Co below parallel spins. The list leaves out further states, from +16.4 up.", "In its magnetic order, a distortion shifts atoms by up to 0.01 Å, which is averaged out in the structure that is given."]}}